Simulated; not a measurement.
{"formula": "Nb2AlC", "space_group": "P6_3/mmc", "property": "relaxed structure and formation energy", "method": {"name": "r²SCAN", "program": "dft", "known_error": "On alloys and other crystals with few anions or none in our tests, it missed measured formation enthalpies by 0.05 eV per atom and volumes by 1.5% on average. Its competing phases and elements may have used one too. Put on one zero, their energies agreed within 0.13 meV per atom in nine of ten, but about one magnetic run in fifty ended in another state."}, "notes": ["A learned potential took the relaxation's first steps, and DFT finished it. No distortion of lower symmetry was looked for, except any that an order of spins or orbitals brings, so the crystal may be unstable against one.", "The hull is built from a list of measured and predicted phases of these elements, in the same method. Most of those were relaxed by a learned potential and then loosely by DFT, which in a few left the potential's cell as it was.", "In our tests the cohesive energies of 22 transition metals missed by 0.4 eV per atom on average, and a compound carries its elements' errors in proportion.", "The states at the Fermi level are averaged over about 0.1 eV.", "The formation energy is relative to bcc Nb, fcc Al and graphite.", "Our list of phases has no other structure of this formula, so none was compared."], "structure": {"cell": {"a": 3.104, "c": 13.954}, "sites": [["Nb", "4f", "1/3", "2/3", 0.5894], ["Al", "2c", "1/3", "2/3", 0.25], ["C", "2a", 0, 0, 0]], "relaxed_in": "r²SCAN", "before_relaxation": {"source": "a calculated one from the Materials Project", "space_group": "P6_3/mmc", "cell": {"a": 3.123, "c": 13.938}, "sites": [["Nb", "4f", "1/3", "2/3", 0.5897], ["Al", "2c", "1/3", "2/3", 0.25], ["C", "2a", 0, 0, 0]]}}, "values": {"formation_energy_eV_per_atom": -0.596, "energy_above_hull_meV_per_atom": 1, "cohesive_energy_eV_per_atom": 6.61, "band_gap_eV": 0.0, "states_at_fermi_level_per_eV_per_atom": 0.39, "unenhanced_sommerfeld_coefficient_mJ_per_K2_per_mol_of_atoms": 0.92, "density_g_per_cm3": 6.41, "volume_Å3_per_atom": 14.55, "magnetic_order": "none", "dimensions_of_bonding": 3, "is_polar": false, "nearest_neighbours_Å": {"Nb–C": 2.18, "Nb–Al": 2.87}, "neighbours": {"Nb": "3 C at 2.18 Å, 3 Al at 2.87 Å and 9 Nb (3 at 3.07 and 6 at 3.10 Å)", "Al": "6 Nb at 2.87 Å and 6 Al at 3.10 Å [anticuboctahedron]", "C": "6 Nb at 2.18 Å [CNb₆ octahedron]"}, "lowest_mixture_of_other_formulas": [{"formula": "Nb3Al2C", "space_group": "P4_132", "share_of_atoms": 0.618, "formation_energy_eV_per_atom": -0.555, "structure_is_from": "the Materials Project"}, {"formula": "Nb6C5", "space_group": "C2/m", "share_of_atoms": 0.324, "formation_energy_eV_per_atom": -0.699, "structure_is_from": "the Materials Project"}, {"formula": "NbAl3", "space_group": "I4/mmm", "share_of_atoms": 0.059, "formation_energy_eV_per_atom": -0.481, "structure_is_from": "the Materials Project"}], "energy_above_that_mixture_meV_per_atom": 1}, "measured": ["The measured bulk modulus is 165 GPa, from ultrasonic speeds of sound, on a polycrystal (Hettinger et al., Physical Review B, 2005).", "The measured isotropic shear modulus is 117 GPa, from ultrasonic speeds of sound, on a polycrystal (Hettinger et al., Physical Review B, 2005).", "The measured isotropic Young's modulus is 286 GPa, from ultrasonic speeds of sound, on a polycrystal (Hettinger et al., Physical Review B, 2005).", "The measured isotropic Poisson's ratio is 0.21, from ultrasonic speeds of sound, on a polycrystal (Hettinger et al., Physical Review B, 2005).", "The measured hardness is about 4.5 GPa, a Vickers hardness, at room temperature, by indentation, on a dense polycrystal (Zhang et al., Journal of the American Ceramic Society, 2009).", "Another published value of the hardness is 6.1 GPa, slightly poor in aluminium, on a dense polycrystal (Salama et al., Journal of Alloys and Compounds, 2002).", "The measured longitudinal speed of sound is 7.12 km/s, by ultrasonic pulse echo, on a polycrystal (Hettinger et al., Physical Review B, 2005).", "The measured transverse speed of sound is 4.31 km/s, by ultrasonic pulse echo, on a polycrystal (Hettinger et al., Physical Review B, 2005).", "The measured Debye temperature is 577 K, from the mean speed of sound, on a polycrystal (Hettinger et al., Physical Review B, 2005).", "The measured resistivity is 29 μΩ cm, at 300 K, on a polycrystal (quoted by Champagne et al., The Journal of Physical Chemistry C, 2020).", "The measured superconducting critical temperature is about 0.44 K (quoted by Wang et al., arXiv:2201.00298, 2022).", "Measured: Sommerfeld coefficient 1.5 mJ/(K²·mol of atoms) (MAX phase, low-temperature heat capacity).", "Measured: band gap 0 eV (MAX phase, a metal, no gap).", "Measured: density 6.44 g/cm³ (ceramic).", "Measured: density 6.34 g/cm³ (polycrystal)."], "notes_on_the_results": {"notes": ["Through its 3 C, Nb shares edges with 3 Nb, and corners with 9 Nb (Nb–C–Nb 91 to 180°). That count leaves out Al.", "The relaxed crystal is itself among the listed phases, one from the Materials Project, and the Materials Project or the COD lists a sample in its space group.", "No lower state came from starting with parallel spins."]}, "run_times": {"relaxation_and_ground_state": ["r²SCAN single point, 5 runs (8 atoms): from 5 s (363 k-points, light settings) to 11 s (363 k-points, spin-polarised, light settings) on 4 vCPUs, summing to 41 s.", "r²SCAN relaxation (8 atoms, 432 k-points, 4 steps): 6 s on 4 vCPUs (AMD EPYC 9R45).", "r²SCAN single point with band energies (8 atoms, 507 k-points, bands at 164 k-points): 10 s on 4 vCPUs (Intel Xeon 6975P-C).", "Together these used 3.8 vCPU-minutes."]}}